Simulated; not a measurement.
{"formula": "TlYCo2Cl8", "space_group": "R-3", "property": "refractive index and optical absorption", "method": {"name": "r²SCAN+U+rVV10 by independent particles, moved to HSE06's gap, without excitons, local fields, phonons or spin–orbit coupling", "program": "dft", "known_error": "We have no test on magnets, and in our tests on 54 other crystals with direct gaps over 1.2 eV, it missed the refractive index measured below the gap by 3% on average."}, "notes": ["In a magnet one shift for all transitions is crude, and those within an ion's own shell, which colour many such crystals, are missing. If p, d or f levels of Tl form a band edge, spin–orbit coupling mixes them, which can brighten a weak or forbidden transition, though not one that parity forbids.", "The onsets share the error of HSE06's gap. In our tests on 44 magnetic insulators of 3d metals, HSE06 missed the measured gap, mostly an edge of absorption, by 0.7 eV on average, and was usually too wide.", "Coordinates of k are in the reciprocal axes of the conventional cell.", "The remaining notes are on the crystal's structure and ground state.", "In our tests on five chlorides and bromides, the gap in r²SCAN with a U was up to 1.5 eV too narrow.", "r²SCAN+U+rVV10 can choose the wrong magnetic order, or give one to a crystal that really has none."], "caution": "The crystal's structure or ground state is in some doubt; see the notes after the results.", "structure": {"cell": {"a": 6.307, "c": 27.042}, "sites": [["Tl", "3a", 0, 0, 0], ["Y", "3b", 0, 0, 0.5], ["Co", "6c", 0, 0, 0.2522], ["Cl", "6c", 0, 0, 0.3336], ["Cl", "18f", 0.0013, 0.3179, 0.1099]], "relaxed_in": "r²SCAN+U+rVV10 (U = 2.3 eV on Co)", "starting_structure": "a calculated one from the Alexandria database"}, "values": {"refractive_index_at_long_wavelengths": 1.83, "electronic_permittivity": 3.35, "refractive_index_at_589_nm": 1.87, "refractive_index_at_589_nm_by_polarisation": {"across c": 1.86, "along c": 1.88}, "birefringence_at_long_wavelengths": 0.015, "birefringence_at_589_nm": 0.018, "abbe_number": 32, "onset_of_direct_absorption_at_1_per_μm_eV": 4.51, "onset_above_band_gap_eV": 0.19, "onset_of_direct_absorption_at_10_per_μm_eV": 5.56, "direct_absorption_at_589_nm_per_μm": 0, "efficiency_of_an_ideal_solar_cell_0.5_μm_thick_by_direct_absorption_percent": 0.0}, "ground_state": {"method": "r²SCAN+U+rVV10", "program": "dft", "energy_above_hull_meV_per_atom": 78, "magnetic_order": "antiferromagnetic", "kind_of_order_is_decided_in_this_method": false}, "notes_on_the_results": {"notes": ["Every transition is moved up by 1.12 eV, which makes the least direct gap 4.35 eV, as in HSE06. The band gap in HSE06 is 4.32 eV, and without phonons nothing is absorbed between the two.", "The transition across r²SCAN+U+rVV10's least direct gap, at a point near k = (0.67, −0.36, 0.43), is forbidden or nearly so: its Kane energy 2|p|²/m is under 0.01 eV. The first transition at that point whose mean Kane energy is 1 eV or more lies 2.66 eV higher.", "The polarisations' onsets lie close together: their spread, from where one reaches 1 per μm to where all do, is 0.05 eV.", "Up to 11 eV, the mean ε₂, smoothed by 0.1 eV, has peaks of 0.54 at 4.7 eV, 3.7 at 6.4 eV, 3.6 at 7.0 eV and 3.7 at 8.6 eV.", "The remaining notes are on the crystal's structure and ground state.", "The magnetic order is undecided, since the lowest states are too close to rank with confidence.", "The gap depends on the order: in r²SCAN+U+rVV10 and on the same k-points, another state, with a net moment of 6.0 μB per formula unit, has a gap that is 0.17 eV narrower."]}, "run_times": {"this_property": ["HSE06 single point with band energies (12 atoms, 25 k-points, bands at 4 k-points, spin-polarised): 64 s on 16 vCPUs (Intel Xeon).", "r²SCAN+U+rVV10 single point with independent-particle optics (12 atoms, 196 k-points, 129 bands, k·p interpolation between the k-points, spin-polarised): 98 s on 16 vCPUs (Intel Xeon).", "r²SCAN+U+rVV10 single point with independent-particle optics (12 atoms, 196 k-points, 1 k-point for the optics, 40 empty bands, spin-polarised): 2.3 min on 16 vCPUs (Intel Xeon).", "Together these used 80 vCPU-minutes."]}}